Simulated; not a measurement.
{"formula": "Ba5Si2N6", "space_group": "C2/m", "property": "band gap", "method": {"name": "HSE06, without phonons or spin–orbit coupling, but for the values that name the coupling", "program": "dft", "known_error": "In our tests on 150 semiconductors to which it gave 1 to 4 eV, HSE06 missed the measured gap by 0.3 eV on average, and was up to about 1 eV too narrow in ionic ones."}, "notes": ["Coordinates of k are in the reciprocal axes of the conventional cell."], "caution": "The crystal's structure or ground state is in some doubt; see the notes after the results.", "structure": {"cell": {"a": 6.995, "b": 10.653, "c": 13.645, "beta": 103.31}, "sites": [["Ba", "4g", 0, 0.1904, 0], ["Ba", "4h", 0, 0.2266, 0.5], ["Ba", "4i", 0.0994, 0, 0.6977], ["Ba", "8j", 0.0628, 0.3282, 0.7665], ["Si", "4i", 0.3443, 0, 0.4293], ["Si", "4i", 0.3541, 0, 0.9276], ["N", "4i", 0.379, 0, 0.0618], ["N", "4i", 0.3931, 0, 0.5666], ["N", "8j", 0.2238, 0.135, 0.3717], ["N", "8j", 0.2461, 0.1365, 0.8676]], "relaxed_in": "r²SCAN", "starting_structure": "a guess, made by putting other elements into another crystal's structure, and relaxing or resizing it with learned potentials"}, "values": {"band_gap_eV": 1.96, "gap_type": "indirect", "valence_top_at": "Γ", "conduction_bottom_at": "zone-boundary point k = (0, 1, 0)", "least_direct_gap_eV": 2.09, "least_direct_gap_at": "zone-boundary point k = (0, 1, 0)", "band_gap_with_spin_orbit_eV": 1.97}, "ground_state": {"method": "r²SCAN", "program": "dft", "energy_above_hull_meV_per_atom": 34, "band_gap_eV": 1.29, "magnetic_order": "none"}, "notes_on_the_results": {"notes": ["The gap with spin–orbit coupling is HSE06's, plus the 0.01 eV that the coupling adds to the gap in r²SCAN on this structure.", "The remaining notes are on the crystal's structure and ground state.", "Another structure of this formula, a measured one (COD 1005021) in space group P2_12_12_1, lies 33 meV per atom below the crystal."]}, "run_times": {"this_property": ["HSE06 single point with band energies (26 atoms, 32 k-points, bands at 5 k-points): 29 s on 32 vCPUs (AMD EPYC).", "r²SCAN+SOC single point with band energies (26 atoms, 24 k-points, with a search for the band edges over many further k-points): 25 s on 16 vCPUs (AMD EPYC).", "Together these used 22 vCPU-minutes.", "Of these, the runs added for a study of the band edges with spin–orbit coupling (methods run: r²SCAN+SOC) used 6.7 vCPU-minutes.", "A calculation may also rest on runs that weren't added for it."]}}